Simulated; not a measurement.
{"formula": "Sm3InS6", "space_group": "Pnnm", "property": "electric field gradients and quadrupole couplings", "method": {"name": "r²SCAN", "program": "our DFT code", "known_error": "In our tests on 74 crystals, 83 quadrupole couplings of various elements lay typically 10% from the measured ones, and within 25% four times in five, though small ones can be far off."}, "notes": ["The gradients are for atoms at rest. Vzz is the tensor's principal value of largest size. A coupling is the size of eQVzz/h, for the isotope's tabulated quadrupole moment Q (Stone, IAEA, INDC(NDS)-0833, 2021). A site's number counts its element's sites in the structure's order.", "Spin–orbit coupling is left out, which can move the gradients at and beside In. In our tests it moved some heavy elements' by next to nothing, and Bi's in Bi₂Se₃ by over half.", "Any hyperfine field from the 4f moments of Sm is left out.", "The remaining notes are on the crystal's structure and ground state.", "Sm is calculated as trivalent, with its 4f electrons held in the core, so their moment and levels are left out. Its PAW file is pslibrary's, regenerated with an added f projector that was set by agreement with VASP.", "Sm's empty 4f level may really lie below the conduction band, and narrow the gap.", "The gap in r²SCAN is typically 20 to 30% too narrow, by our tests."], "caution": "Some of these results are doubtful; see the notes after them.", "values": {"sites": {"Sm1": {"Vzz_1e21_V_per_m2": null}, "Sm2": {"Vzz_1e21_V_per_m2": null}, "Sm3": {"Vzz_1e21_V_per_m2": null}, "In1": {"Vzz_1e21_V_per_m2": -17.6, "asymmetry": 0.04, "Vzz_axis": "towards a neighbouring S", "isotope": "115In", "quadrupole_coupling_size_MHz": 329, "highest_NQR_line_MHz": 54.9}, "In2": {"Vzz_1e21_V_per_m2": 1.72, "asymmetry": 0.51, "Vzz_axis": "at 50° to its shortest bond (to S)", "isotope": "115In", "quadrupole_coupling_size_MHz": 32.2, "highest_NQR_line_MHz": 5.25}, "S1": {"Vzz_1e21_V_per_m2": -2.24, "asymmetry": 0.21, "isotope": "33S", "quadrupole_coupling_size_MHz": 3.76, "highest_NQR_line_MHz": 1.89}, "S2": {"Vzz_1e21_V_per_m2": 6.28, "asymmetry": 0.13, "isotope": "33S", "quadrupole_coupling_size_MHz": 10.5, "highest_NQR_line_MHz": 5.28}, "S3": {"Vzz_1e21_V_per_m2": -2.15, "asymmetry": 0.73, "isotope": "33S", "quadrupole_coupling_size_MHz": 3.6, "highest_NQR_line_MHz": 1.95}, "S4": {"Vzz_1e21_V_per_m2": 0.83, "asymmetry": 0.81, "isotope": "33S", "quadrupole_coupling_size_MHz": 1.39, "highest_NQR_line_MHz": 0.77}, "S5": {"Vzz_1e21_V_per_m2": -4.86, "asymmetry": 0.51, "isotope": "33S", "quadrupole_coupling_size_MHz": 8.15, "highest_NQR_line_MHz": 4.25}, "S6": {"Vzz_1e21_V_per_m2": -2.86, "asymmetry": 0.68, "isotope": "33S", "quadrupole_coupling_size_MHz": 4.8, "highest_NQR_line_MHz": 2.58}}}, "structure": {"cell": {"a": 13.71, "b": 16.648, "c": 3.918}, "sites": [["Sm", "4g", 0.2482, 0.106, 0], ["Sm", "4g", 0.3111, 0.8539, 0], ["Sm", "4g", 0.4597, 0.2769, 0], ["In", "2a", 0, 0, 0], ["In", "2c", 0, 0.5, 0], ["S", "4g", 0.1114, 0.2528, 0], ["S", "4g", 0.1121, 0.8851, 0], ["S", "4g", 0.182, 0.7135, 0], ["S", "4g", 0.1896, 0.4801, 0], ["S", "4g", 0.4054, 0.5839, 0], ["S", "4g", 0.4794, 0.1034, 0]], "relaxed_in": "r²SCAN", "starting_structure": "a calculated one from the Materials Project"}, "ground_state": {"method": "r²SCAN", "program": "our DFT code", "energy_above_hull_meV_per_atom": 0, "magnetic_order_without_4f_moments": "none"}, "notes_on_the_results": {"notes": ["In 10²¹ V/m², Vzz comes out as −7.94 (asymmetry 0.35) at Sm1, −7.6 (asymmetry 0.43) at Sm2 and +6.17 (asymmetry 0.56) at Sm3. That isn't given as a value, since the 4f electrons are frozen as a round shell, which leaves out their own gradient.", "By Löwdin's projections, In1's p orbital along the axis of Vzz holds 0.57 electrons, and the two across it 0.50 each on average; In2's p orbital along the axis of Vzz holds 0.53 electrons, and the two across it 0.54 each on average. These counts move charge from anions to cations, so they compare only between sites with like neighbours, and to about 0.03 electron. In our tests an imbalance of under 0.2 electron followed the gradient poorly.", "Where the asymmetry is near 1, Vzz's sign and axis say little.", "The remaining notes are on the crystal's structure and ground state.", "The crystal's relaxation moved far from the starting structure.", "The crystal's relaxation began in space group P2_12_12 with 40 atoms in the primitive cell, and ended within 0.03 Å of the higher symmetry of space group Pnnm."]}, "run_times": {"this_property": ["Our DFT code, r²SCAN single point with electric field gradients (40 atoms, 60 k-points): 84 s on 16 vCPUs (Intel Xeon).", "Our DFT code, r²SCAN single point (40 atoms, 60 k-points): 82 s on 16 vCPUs (Intel Xeon).", "Together these used 44 vCPU-minutes."]}}